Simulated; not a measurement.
{"formula": "AlSbO4", "space_group": "I4_1md", "property": "Pockels effect", "method": {"name": "r²SCAN perturbation theory for χ⁽²⁾, the Raman tensors, the Born charges and the vibrations at Γ, in a clamped cell at 0 K and at low optical frequency", "program": "The DFT code for χ⁽²⁾, the Raman tensors and the refractive indices for the vibrations, the Born charges and the clamped permittivity for the crystal's structure, with our own scripts for combining those by Veithen, Gonze and Ghosez's formula", "known_error": "In our tests on ten bulk crystals with gaps over 1.5 eV in r²SCAN, a main entry was typically 16% from the measured one and 0.6 to 1.3 times it, but three or four times off against films of AlN and GaN, and other entries were rougher."}, "notes": ["r is in Voigt's notation, with x, y and z along a, b and c. Symmetry gives the entries that aren't listed, and all change sign in the inverted crystal.", "Each largest value is over all polarisations of the light and directions of the field. The field's sense, which isn't given, is the one that makes r positive, and its parts' signs follow that.", "A field E changes the refractive index n by −n³rE/2.", "The values leave out spin–orbit coupling.", "The remaining notes are on the crystal's structure and ground state.", "The gap in r²SCAN is typically 20 to 30% too narrow, by our tests."], "structure": {"cell": {"a": 6.418, "c": 5.952}, "sites": [["Al", "4a", 0, 0, 0], ["Sb", "4a", 0, 0, 0.4858], ["O", "8b", 0, 0.1903, 0.75], ["O", "8b", 0, 0.1986, 0.2375]], "relaxed_in": "r²SCAN", "starting_structure": "a calculated one from the Open Quantum Materials Database"}, "values": {"largest_r_pm_per_V": 0.3, "largest_n3r_pm_per_V": 2.05, "largest_n3r_over_the_permittivity_along_the_field_pm_per_V": 0.23, "of_the_largest_r": {"light_polarised": "at θ = 90° from z, at any φ", "field": "along c", "electrons_part_pm_per_V": 0.0, "ions_part_pm_per_V": 0.3, "clamped_permittivity_along_the_field": 8.86, "vibrations_that_give_most": [{"frequency_cm-1": 526, "part_pm_per_V": 0.61, "kinetic_energy": "59% on O and 37% on Al"}, {"frequency_cm-1": 541, "part_pm_per_V": -0.23, "kinetic_energy": "66% on O and 28% on Al"}, {"frequency_cm-1": 777, "part_pm_per_V": -0.17, "kinetic_energy": "99% on O"}]}, "of_the_largest_n3r": {"light_polarised": "at θ = 74° from z, at any φ", "field": "at θ = 17° from z and at the light's φ plus 180°", "refractive_index": 1.905, "r_pm_per_V": 0.3, "electrons_part_pm_per_V": -0.01, "ions_part_pm_per_V": 0.31, "vibrations_that_give_most": [{"frequency_cm-1": 526, "part_pm_per_V": 0.6, "kinetic_energy": "59% on O and 37% on Al"}, {"frequency_cm-1": 541, "part_pm_per_V": -0.22, "kinetic_energy": "66% on O and 28% on Al"}]}, "r_pm_per_V": {"r13": 0.3, "r51": -0.17, "r33": 0.1}, "electrons_parts_pm_per_V": {"r13": 0.0, "r51": 0.0, "r33": -0.19}, "ions_parts_pm_per_V": {"r13": 0.3, "r51": -0.17, "r33": 0.3}, "refractive_indices_for_light_polarised": {"across c": 1.9, "along c": 1.96}}, "ground_state": {"method": "r²SCAN", "program": "dft", "energy_above_hull_meV_per_atom": 0, "magnetic_order": "none"}, "notes_on_the_results": {"notes": ["The electrons' response keeps r²SCAN's own gap, which is about 2.4 eV on its k-mesh, though a mesh can miss the band edges. The cell is clamped, as above its acoustic resonances, so the part that a piezoelectric strain adds is left out.", "The ratio of n³r to the clamped permittivity along the field is largest for about the same light and field as r.", "The structure was relaxed with older ones. The vibrations and the Born charges have the older ones too."]}, "run_times": {"this_property": ["r²SCAN DFPT Γ-point phonons, permittivity and Born charges with their ground state (12 atoms, 5×5×5 k-mesh, further k-points of its own for the field's response): 29 s on 16 vCPUs (AMD EPYC).", "r²SCAN DFPT Raman tensors and χ⁽²⁾ with their ground state (12 atoms, 5×5×5 k-mesh, further k-points of its own for the field's response): 1.8 min on 16 vCPUs (Intel Xeon).", "Together these used 36 vCPU-minutes."]}}